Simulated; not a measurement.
{"formula": "Mn4Cr3Se8", "space_group": "R-3m", "property": "orbital make-up of the electronic states", "method": {"name": "r²SCAN, with Löwdin's projections of the states", "program": "our DFT code", "known_error": "In our tests on 61 crystals, our DFT code and VASP agreed within 0.05 eV on a centre and 1 point on a share nine times in ten, but another choice of orbitals often changes a share by 10 to 60% of itself, and typically moves a centre by 0.1 eV, or by 0.3 for an early metal's d and 0.7 for a metal's p."}, "notes": ["Our DFT code projects the states on free atoms' orbitals, made orthogonal by Löwdin's method, and our own script averages over energy, so counts and shares are approximate.", "A shell's centre is the mean energy of the middle 80% of its filled states, over all its element's atoms, and its marks are the means around their 10% and 90% points. Its count includes its share of the bonds, so a formally empty shell has one too.", "Energies are from the Fermi level, and states are counted down to −12 eV, or −17 for Cr 3d and Se 4p. A shell may have gaps between its marks, so its centre is a mean and needn't be a level. Weight in a distant band can pull a mark far out, and the centre too.", "Densities of states are of both spins, and are converged to about 5%, except beside narrow peaks and in dips. Those at the Fermi level are averaged over about 0.1 eV, so beside a steep edge they take in its tail.", "The rest of the states lies in shells that aren't named, such as most elements' outer s, or in no orbital, as between the atoms. Most metals' empty p shells aren't projected on, so their neighbours' counts and shares take in part of that weight.", "These states are calculated without spin–orbit coupling, which would split Se 4p.", "The remaining notes are on the crystal's structure and ground state.", "Without a U, r²SCAN can turn an insulating sulfide or selenide with moments into a metal, as r²SCAN did GaV₄S₈ in our tests, though most such metals had no gap in HSE06 either.", "r²SCAN can give a metal moments that are too large, or that the real one lacks, and can choose the wrong order.", "r²SCAN puts the magnetic metals Cr, Fe and Co too low in energy beside many of their compounds, so this crystal's energy above the hull may be too high."], "caution": "The crystal's structure or ground state is in some doubt; see the notes after the results.", "structure": {"cell": {"a": 7.516, "c": 19.537}, "sites": [["Mn", "3a", 0, 0, 0], ["Mn", "3b", 0, 0, 0.5], ["Mn", "6c", 0, 0, 0.3591], ["Cr", "9d", 0.5, 0, 0.5], ["Se", "6c", 0, 0, 0.2334], ["Se", "18h", 0.1611, 0.8389, 0.0881]], "relaxed_in": "r²SCAN", "starting_structure": "a calculated one from the Alexandria database"}, "values": {"filled_shells": {"Mn 3d": {"electrons_per_atom": 5.3, "centre_eV": -4.25, "lower_mark_eV": -5.5, "upper_mark_eV": -2.6}, "Cr 3d": {"electrons_per_atom": 4.7, "centre_eV": -2.99, "lower_mark_eV": -5.3, "upper_mark_eV": -1.7}, "Se 4p": {"electrons_per_atom": 4.9, "centre_eV": -4.06, "lower_mark_eV": -6.1, "upper_mark_eV": -2.0}}, "states_at_the_fermi_level_per_eV_per_atom": 0.32, "mean_states_per_eV_per_atom_in_ranges_from_the_fermi_level": {"−1.5 to 0 eV": 0.15, "−0.3 to 0 eV": 0.21, "0 to 0.3 eV": 0.35, "0 to 1.5 eV": 0.85}, "shares_at_the_fermi_level_percent": {"Cr 3d": 52, "Se 4p": 27, "Mn 3d": 6, "the rest": 15}, "states_at_the_fermi_level_per_eV_per_atom_of_its_element": {"Mn 3d": 0.069, "Cr 3d": 0.83, "Se 4p": 0.16}}, "ground_state": {"method": "r²SCAN", "program": "our DFT code", "energy_above_hull_meV_per_atom": 76, "magnetic_order": "ferrimagnetic", "kind_of_order_is_decided_in_this_method": false}, "notes_on_the_results": {"notes": ["Within 1.5 eV of the Fermi level the density of states, per eV and atom and averaged over about 0.1 eV, is highest (1.51) at +1.10 eV. Within 1.5 eV of the Fermi level it is lowest (0.009) at −0.50 eV.", "The remaining notes are on the crystal's structure and ground state.", "The magnetic order is undecided, since the lowest states are too close to rank with confidence.", "The Mn ions lie on a symmetry axis and, by a rough count from the net moment, may have their d level partly filled, and no run started from a Jahn–Teller distortion that alternates from ion to ion. So r²SCAN could have missed a gap that needs such a distortion, or an order of the orbitals or charges."]}, "run_times": {"this_property": ["Our DFT code, r²SCAN single point with density of states (15 atoms, 6×6×6 k-mesh, 11×11×11 k-mesh for the density of states, spin-polarised): 2.9 min on 16 vCPUs (Intel Xeon)."]}}